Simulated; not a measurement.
{"formula": "ZrSe2", "space_group": "P6_3mc", "property": "band gap under pressure", "method": {"name": "r²SCAN+rVV10, from cells of slightly less and more volume with the shape and atoms relaxed, at 0 K", "program": "dft", "known_error": "In our tests of r²SCAN on nine mostly stiff crystals without moments, the gap's dE/d ln V was on average 1.0 eV from the measured one and its dE/dP 7 meV per GPa, though a soft crystal's error per GPa can be many times that."}, "notes": ["Its molecules, chains or layers are only weakly bound to one another, so the modulus, and any slope per GPa, is rough."], "caution": "Some of these results are doubtful; see the notes after them.", "structure": {"cell": {"a": 3.791, "c": 12.539}, "sites": [["Zr", "2b", "1/3", "2/3", 0], ["Se", "2a", 0, 0, 0.1252], ["Se", "2b", "1/3", "2/3", 0.3752]], "relaxed_in": "r²SCAN+rVV10", "starting_structure": "a calculated one from the Open Quantum Materials Database"}, "values": {"gap_slope_with_pressure_meV_per_GPa": null, "gap_slope_with_log_volume_eV": null, "least_direct_gap_slope_with_log_volume_eV": null, "hydrostatic_bulk_modulus_GPa": 27.7}, "ground_state": {"method": "r²SCAN+rVV10", "program": "dft", "energy_above_hull_meV_per_atom": 6, "band_gap_eV": 0.75, "magnetic_order": "none"}, "notes_on_the_results": {"notes": ["With 2% less and more volume (steps of 0.02 in ln V), and the shape and atoms relaxed, the pressure changes by +0.62 and −0.49 GPa, which is a bulk modulus of 27.7 GPa. Each 1% of volume changes a by 0.14% and c by 0.71%.", "The r²SCAN+rVV10 gap changes by −86 meV when squeezed and by +41 meV when stretched. Those make no single slope. The squeezed side alone gives a dE/d ln V of 4.28 eV and the stretched side 2.06, and neither counts as a result.", "The least direct gap changes by −59 meV when squeezed and by +14 meV when stretched. Those make no single slope. The squeezed side alone gives a dE/d ln V of 2.93 eV and the stretched side 0.68, and neither counts as a result.", "The remaining notes are on the crystal's structure and ground state.", "The crystal's relaxation began in space group Cmc2_1 with 6 atoms in the primitive cell, and ended within 0.03 Å of the higher symmetry of space group P6_3mc.", "The crystal lies 6 meV per atom above another structure of this formula, one from the Materials Project in space group P-3m1.", "At its size, the gap in r²SCAN+rVV10 is typically 20 to 40% too narrow, by our tests, and can be under half the real one."]}, "run_times": {"this_property": ["r²SCAN+rVV10 relaxation in a fixed cell, 6 runs (6 atoms, 300 k-points): from 9 s (1 step) to 24 s (3 steps) on 16 vCPUs (AMD EPYC), summing to 84 s.", "r²SCAN+rVV10 single point with band energies, 3 runs (6 atoms, bands at 34 k-points): from 15 s (144 k-points) to 16 s (192 k-points) on 4 vCPUs (AMD EPYC), summing to 46 s.", "Together these used 25 vCPU-minutes."]}}